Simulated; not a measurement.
{"formula": "BaIr4Ge6", "space_group": "I-42m", "property": "orbital make-up of the electronic states", "method": {"name": "r²SCAN, with Löwdin's projections of the states", "program": "our DFT code", "known_error": "In our tests on 61 crystals, our DFT code and VASP agreed within 0.05 eV on a centre and 1 point on a share nine times in ten, but another choice of orbitals often changes a share by 10 to 60% of itself, and typically moves a centre by 0.1 eV, or by 0.3 for an early metal's d and 0.7 for a metal's p."}, "notes": ["Our DFT code projects the states on free atoms' orbitals, made orthogonal by Löwdin's method, and our own script averages over energy, so counts and shares are approximate.", "A shell's centre is the mean energy of the middle 80% of its filled states, over all its element's atoms, and its marks are the means around their 10% and 90% points. Its count includes its share of the bonds, so a formally empty shell has one too.", "Energies are from the Fermi level, and states are counted down to −12 eV, or −17 for Ba 5p, Ge 4s and Ge 4p. A shell may have gaps between its marks, so its centre is a mean and needn't be a level. Weight in a distant band can pull a mark far out, and the centre too.", "Densities of states are of both spins, and are converged to about 5%, except beside narrow peaks and in dips. Those at the Fermi level are averaged over about 0.1 eV, so beside a steep edge they take in its tail.", "The rest of the states lies in shells that aren't named, such as most elements' outer s, or in no orbital, as between the atoms. Most metals' empty p shells aren't projected on, so their neighbours' counts and shares take in part of that weight.", "The empty d shell of Ba is projected on for the shares, and not for the counts.", "The d shell of Ba is wide enough to take in part of the neighbours' states, so its weight at the Fermi level can be too high.", "These states are calculated without spin–orbit coupling, which would split Ba 5p and Ir 5d."], "values": {"filled_shells": {"Ba 5p": {"electrons_per_atom": 5.9, "centre_eV": -13.02, "lower_mark_eV": -13.4, "upper_mark_eV": -9.6}, "Ir 5d": {"electrons_per_atom": 8.1, "centre_eV": -3.55, "lower_mark_eV": -6.5, "upper_mark_eV": -1.7}, "Ge 4s": {"electrons_per_atom": 1.5, "centre_eV": -9.15, "lower_mark_eV": -11.5, "upper_mark_eV": -3.8}, "Ge 4p": {"electrons_per_atom": 2.7, "centre_eV": -3.92, "lower_mark_eV": -8.3, "upper_mark_eV": -1.1}}, "states_at_the_fermi_level_per_eV_per_atom": 0.19, "mean_states_per_eV_per_atom_in_ranges_from_the_fermi_level": {"−1.5 to 0 eV": 0.3, "−0.3 to 0 eV": 0.23, "0 to 0.3 eV": 0.17, "0 to 1.5 eV": 0.41}, "shares_at_the_fermi_level_percent": {"Ge 4p": 50, "Ir 5d": 34, "Ba 5d": 7, "Ge 4s": 5, "the rest": 5}, "states_at_the_fermi_level_per_eV_per_atom_of_its_element": {"Ba 5d": 0.14, "Ir 5d": 0.18, "Ge 4s": 0.016, "Ge 4p": 0.17}}, "structure": {"cell": {"a": 6.752, "c": 8.972}, "sites": [["Ba", "2a", 0, 0, 0], ["Ir", "8i", 0.1739, 0.1739, 0.4089], ["Ge", "4c", 0, 0.5, 0], ["Ge", "8i", 0.1755, 0.1755, 0.6922]], "relaxed_in": "r²SCAN", "starting_structure": "a calculated one from the Open Quantum Materials Database"}, "ground_state": {"method": "r²SCAN", "program": "our DFT code", "energy_above_hull_meV_per_atom": 61, "magnetic_order": "none"}, "notes_on_the_results": {"notes": ["Within 1.5 eV of the Fermi level the density of states, per eV and atom and averaged over about 0.1 eV, is highest (0.60) at the upper end of that range. Within 1.5 eV of the Fermi level it is lowest (0.15) at −0.75 eV."]}, "run_times": {"this_property": ["Our DFT code, r²SCAN single point with density of states, 2 runs (11 atoms, 8×8×8 k-mesh, 14×14×14 k-mesh for the density of states): 52 to 55 s each on 16 vCPUs (AMD EPYC).", "Of these, the runs added for the analysis of the shells (methods run: r²SCAN) used 14 vCPU-minutes.", "Of these, the runs added for the analysis of the Fermi level (methods run: r²SCAN) used 15 vCPU-minutes.", "A calculation may also rest on runs that weren't added for it."]}}